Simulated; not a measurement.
{"formula": "WSe2", "space_group": "P6_3/mmc", "property": "point defect", "of": {"defect": "Pd on W's site"}, "method": {"name": "HSE06 supercell at one k-point, with the atoms relaxed from where r²SCAN+rVV10 left them after a search in PBEsol, and corrected for its size", "program": "VASP 6.6.1, with our DFT code for the band gap and the permittivities, and pydefect 0.10.1 for the correction", "known_error": "Twelve levels of V to Ni in five semiconductors, none an oxide or halide, lay 0.2 eV too near the valence band on average and up to 0.75; those tests had no relaxation in the hybrid and no 4d or 5d guest. This method failed a later check on impurities of many sorts, though it would have passed without the cases in Ge. It missed 11 of 52 measured levels, and we allowed at most a fifth. With each missed one put at a band edge, it was off by 17% of the gap on average, and a guess of mid-gap by 24%. That leaves out 54 more, which it hadn't settled or hadn't been run for. Of the 33 in hosts other than Ge it missed 2, and was off by 9%, against that guess's 24%."}, "notes": ["Charges from +2 to −4 were calculated, in a supercell of 54 atoms whose images lie 9.9 Å apart. There, at one mean-value k-point, away from Γ, VASP relaxed 33 defect structures with PBEsol, and then, with r²SCAN+rVV10, the best at each charge that the defect held. A relaxation stops, often at its first step in the second functional, once it is predicted to gain under 4 meV more in the first or 8 meV in the second, and that gain is counted. One that runs out of steps may have up to 50 meV left. The size correction (after Kumagai and Oba) uses a static permittivity of 6.4 to 14.6 by axis.", "Each charge's spin was chosen at a k-point that splits degenerate levels, and in PBEsol unless another came close there, so a higher one may be the true one. Only the nearest neighbours are listed, so longer bonds may be left out.", "The remaining notes are on the crystal's structure and ground state.", "The gap in r²SCAN+rVV10 is typically 20 to 30% too narrow, by our tests."], "caution": "Some of these results are doubtful; see the notes after them.", "values": {"host_band_gap_eV": 1.52}, "structure": {"cell": {"a": 3.3, "c": 13.149}, "sites": [["W", "2c", "1/3", "2/3", 0.25], ["Se", "4f", "1/3", "2/3", 0.6233]], "relaxed_in": "r²SCAN+rVV10", "starting_structure": "a measured one from the Crystallography Open Database"}, "ground_state": {"method": "r²SCAN+rVV10", "program": "our DFT code", "energy_above_hull_meV_per_atom": 0, "magnetic_order": "none"}, "notes_on_the_results": {"notes": ["VASP then relaxed the perfect cell and seven of the defect's structures in HSE06, on the same lattice but without dispersion forces. The perfect cell's atoms moved by up to 0.02 Å, which gained 0.13 eV, and the defect's structures were given the same moves beforehand. The valence-band top is the perfect cell's highest level, moved by r²SCAN's step from its k-point to the true top. The gap of 1.52 eV is HSE06's by our DFT code on r²SCAN's structure, plus the 0.02 eV by which relaxing widened it at the cell's k-point. These values leave out spin–orbit coupling, which narrows the ground state's gap by 0.08 eV.", "With r²SCAN+rVV10, VASP also ran the states that are stable or nearly so in a larger supercell, of 114 atoms whose images lie 14.4 Å apart, but at a charge of +2, a filled level lies too near an empty one there to be sure that it holds its electrons. So they all keep the first cell's energies, of which that state's is less sure than usual.", "As the Fermi level rises through the gap, the defect's charge goes from +1 to 0, then −1, then −2. (+1/0) lies 0.16 eV above the valence-band top and 1.36 eV below the conduction-band bottom. (0/−1) lies 0.84 eV above the valence-band top and 0.68 eV below the conduction-band bottom. (−1/−2) lies 1.44 eV above the valence-band top and 0.08 eV below the conduction-band bottom.", "Counting from the valence-band top, the study from r²SCAN+rVV10's energies, in HSE06's gap of 1.50 eV on r²SCAN's structure, has (+1/0) at 0.17 eV; (0/−1) at 0.82 eV; (−1/−2) at 1.32 eV.", "At a charge of −2, it has 4 Se at 2.41 to 2.43 Å and 2 W at 2.84 Å, where W had 6 Se at 2.52 Å (of which 2 Se are now 2.95 to 3.08 Å away), and lies 0.7 Å off the site. At a charge of −1, with one unpaired electron and 69% of the atoms' spin on three W, it has 5 Se at 2.40 to 2.73 Å and 2 W at 2.88 Å, where W had 6 Se at 2.52 Å (of which 1 Se is now 3.27 Å away), and lies 0.6 Å off the site. At a charge of 0, it has 5 Se at 2.40 to 2.68 Å and 2 W at 2.91 Å, where W had 6 Se at 2.52 Å (of which 1 Se is now 3.30 Å away), and lies 0.6 Å off the site. At a charge of +1, with one unpaired electron and 67% of the atoms' spin on two W, it has 5 Se at 2.42 to 2.67 Å and 1 W at 2.92 Å, where W had 6 Se at 2.52 Å (of which 1 Se is now 3.28 Å away), and lies 0.5 Å off the site.", "At a charge of +2 it can rearrange, but the best such structure that was found misses being stable by 0.43 eV where it comes nearest: it has 6 Se at 2.50 to 2.55 Å, where W had 6 Se at 2.52 Å.", "The defect's own relaxation in HSE06 gained 0.01 eV at +2, 0.01 eV at +1, 0.01 eV at 0, 0.01 eV at −1, 0.01 eV at −2, 0.01 eV at −3 and 0.02 eV at −4.", "At a charge of −1 the defect can capture a hole from the valence-band top, which frees 0.84 eV. The atoms then move, by 13.9 amu^½ Å in mass-weighted distance, and give 0.06 eV to phonons, so the emission peaks at 0.78 eV. They relax too little within the cell for the phonons' energy to be told from noise, but by a classical estimate the band is 0.13 eV wide at half its height at 300 K. As it came, that energy is 14 meV, for a Huang–Rhys factor of 4.4, which is only for information. The two states' parabolas cross 2.4 eV up, which is the classical barrier to capture without light. Any error in HSE06's gap passes into these energies. This isn't the light of a transition within Pd's own d or f shells, which wasn't calculated. With so little relaxation the barrier can't be told from noise either. In our one test, HSE06 put the emission of C in GaN 0.6 eV too low.", "Where Pd has a partly filled d or f shell, its levels are less sure, since its starting structures and spins come from semilocal functionals, and a hybrid too can misplace such a shell. That near the conduction-band bottom, and at so high a charge, (−1/−2) may not lie in the gap at all, given the error of the correction for the cell's size.", "In r²SCAN another spin lay about as low at a charge of +1, 0 and −2. The hybrid may not have been run with that spin, so such a charge may be more stable than it seems here.", "The functionals r²SCAN+rVV10, HSE06 and DD-RSH-CAM agree that this defect can turn positive (a donor level) or negative (an acceptor level), and that it is stable at a charge of +1, 0, −1 and −2. A level counts here however deep it is, and needn't dope the crystal. Of the levels that can be compared, (−1/−2) differs most: r²SCAN+rVV10, HSE06 and DD-RSH-CAM put it 88%, 95% and 95% of the way up their gaps, and differ by 7% of the gap. These results aren't independent: each hybrid starts from r²SCAN+rVV10's structures and spins and tries no other charge, and r²SCAN+rVV10 takes HSE06's band edges.", "Across a series of dopants on W's site in this crystal, r²SCAN+rVV10, HSE06 and DD-RSH-CAM mostly agree on the trend of the levels that all three give as values. Among 15 dopants, 109 pairs of those levels have the same charges and lie at least 5% of the gap apart in some functional, and all three put 108 of these pairs in the same order. That leaves out any level that one of them doesn't settle, on which they may agree less. On whether a dopant can turn positive, negative, both or neither anywhere in the gap, they agree for 13 of the 15 whose stable charges all three give."]}, "run_times": {"this_property": ["Our DFT code, r²SCAN single point, 2 runs (6 atoms): 4 s (363 k-points) and 6 s (98 k-points) on 4 vCPUs.", "Our DFT code, r²SCAN single point with band energies, 3 runs (6 atoms): from 4 s (98 k-points, bands at 27 k-points) to 15 s (243 k-points, bands at 4 k-points) on 4 vCPUs, summing to 28 s.", "Our DFT code, HSE06 single point with band energies (6 atoms, 128 k-points, bands at 3 k-points): 21 s on 16 vCPUs (AMD EPYC).", "Our DFT code, r²SCAN DFPT Γ-point phonons, permittivity and Born charges with their ground state (6 atoms, 128 k-points, further k-points of its own for the field's response): 44 s on 4 vCPUs (AMD EPYC 9R45).", "pydefect, finite-size charge corrections, 48 runs: 2 to 4 s each on 4 vCPUs, summing to 2.2 min.", "Its runs, timed or not, include those on the perfect crystal, and the semilocal search for the defect's structures."]}}